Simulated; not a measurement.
{"formula": "C17H14CoN2O4", "space_group": "P-1", "property": "magnetic ground state among collinear orders", "method": {"name": "r²SCAN+rVV10", "program": "dft", "known_error": "On insulators without a U in our tests, it told rightly whether a magnet has a net moment or is an antiferromagnet in 124 of 135, missed measured ordered moments by 0.4 μB on average, and gave an order to 9 of 22 that really have none. Its competing phases and elements may have used any of our builds. Put on one zero, their energies agreed within 0.13 meV per atom in nine of ten, but about one magnetic run in fifty ended in another state."}, "notes": ["The moments are spins alone, and a site's is that within a sphere whose radius is about 0.4 of its atom's shortest bond.", "A label such as N1 counts that element's sites, in the structure's order.", "Without a U, the gap in r²SCAN+rVV10 of a compound with moments on an open d shell can be several times too narrow."], "caution": "Some of these results are doubtful; see the notes after them.", "values": {"magnetic_order": "ferromagnetic", "kind_of_order_is_decided_in_this_method": false, "net_moment_μB_per_formula_unit": 3.0, "magnetisation_T": 0.1, "site_moments_μB": {"N1": 0.03, "N2": 0.04, "Co": 2.55, "O2": 0.03, "O3": 0.04, "O4": 0.04}, "list_of_orders": [{"order": "spins opposed in all of the Co–Co pairs at 6.74 Å, all at 7.04 Å and none at 7.72 Å", "energy_meV_per_magnetic_atom": -0.1}, {"order": "spins opposed in all of the Co–Co pairs at 6.74 Å, all at 7.04 Å and all at 7.72 Å", "energy_meV_per_magnetic_atom": -0.1}, {"order": "spins opposed in all of the Co–Co pairs at 6.74 Å, none at 7.04 Å and all at 7.72 Å", "energy_meV_per_magnetic_atom": -0.1}, {"order": "spins opposed in all of the Co–Co pairs at 6.74 Å, none at 7.04 Å and none at 7.72 Å", "energy_meV_per_magnetic_atom": -0.1}, {"order": "parallel spins", "energy_meV_per_magnetic_atom": 0}]}, "structure": {"cell": {"a": 6.745, "b": 9.352, "c": 10.883, "alpha": 87.63, "beta": 89.48, "gamma": 88.82}, "sites": [["N", "2i", 0.231, 0.1687, 0.4032], ["N", "2i", 0.2451, 0.0718, 0.178], ["H", "2i", 0.1185, 0.224, 0.9883], ["H", "2i", 0.105, 0.4042, 0.603], ["H", "2i", 0.1442, 0.4314, 0.4418], ["H", "2i", 0.1474, 0.0854, 0.8827], ["H", "2i", 0.2249, 0.1807, 0.7095], ["H", "2i", 0.2586, 0.9147, 0.6941], ["H", "2i", 0.2824, 0.4815, 0.9437], ["H", "2i", 0.293, 0.407, 0.7974], ["H", "2i", 0.2687, 0.8492, 0.9441], ["H", "2i", 0.2968, 0.7059, 0.5566], ["H", "2i", 0.2998, 0.6677, 0.1154], ["H", "2i", 0.3088, 0.6151, 0.3452], ["H", "2i", 0.3475, 0.4257, 0.5431], ["H", "2i", 0.3559, 0.181, 0.931], ["Co", "2i", 0.2171, 0.2813, 0.2354], ["C", "2i", 0.0975, 0.587, 0.8094], ["C", "2i", 0.2026, 0.38, 0.5258], ["C", "2i", 0.2226, 0.2223, 0.5146], ["C", "2i", 0.2144, 0.1359, 0.9602], ["C", "2i", 0.2334, 0.1319, 0.6211], ["C", "2i", 0.2528, 0.9862, 0.6129], ["C", "2i", 0.2444, 0.0275, 0.0631], ["C", "2i", 0.2507, 0.0249, 0.3935], ["C", "2i", 0.262, 0.9278, 0.4957], ["C", "2i", 0.2873, 0.5077, 0.8448], ["C", "2i", 0.2591, 0.973, 0.2722], ["C", "2i", 0.268, 0.8816, 0.0386], ["C", "2i", 0.2781, 0.8245, 0.2555], ["C", "2i", 0.285, 0.7805, 0.1335], ["C", "2i", 0.2829, 0.7783, 0.4765], ["C", "2i", 0.2907, 0.7285, 0.3605], ["C", "2i", 0.4691, 0.5931, 0.8125], ["O", "2i", 0.0597, 0.482, 0.2033], ["O", "2i", 0.0953, 0.7222, 0.7949], ["O", "2i", 0.4398, 0.3432, 0.1053], ["O", "2i", 0.469, 0.3998, 0.2973]], "relaxed_in": "r²SCAN+rVV10", "starting_structure": "a measured one from the Crystallography Open Database"}, "ground_state": {"method": "r²SCAN+rVV10", "program": "dft", "energy_above_hull_meV_per_atom": 151}, "notes_on_the_results": {"notes": ["By their coarse meshes of k-points, the list's energies can be several meV off.", "The lowest orders that were compared lie within 1 meV per magnetic atom of each other, so in this method the crystal would order only below about 10 K, if at all, unless other pairs of spins couple more strongly.", "Its volume ends 6% smaller than in the measured structure from which it began. The calculation leaves out thermal and zero-point expansion.", "The magnetic order is undecided, since the lowest states are too close to rank with confidence. One of them has opposed spins and no net moment, and the values are for another.", "No state is clearly lower than this one, of those found from 17 collinear starts. The list's distances and energies, per Co, are from rougher runs with fewer k-points, on the structure relaxed from parallel spins. With the two compared states relaxed and with the full k-points, the lowest of them lies 0.1 meV per Co below this state, which is too little to count. The list leaves out further states, from −0.1 up."]}}